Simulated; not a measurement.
{"formula": "GeSe2", "space_group": "P2_1/c", "property": "point defect", "of": {"defect": "As on Ge's site", "site": ["Ge", "4e", 0.1592, 0.5005, 0.2994]}, "method": {"name": "DD-RSH-CAM supercell at one k-point, with the atoms relaxed from where r²SCAN+rVV10 left them after a search in PBEsol, and corrected for its size, with r²SCAN+rVV10's changes of energy in a larger supercell of 192 atoms", "program": "VASP 6.6.1, with our DFT code for the band gap and the permittivities, and pydefect 0.10.1 for the correction", "known_error": "Seventeen donors' levels were 0.19 eV from measured ones on average, but the six deeper than 0.1 eV were 0.4 off and the worst 1.7; those tests had no larger supercell and no relaxation in the hybrid."}, "notes": ["Only the nearest neighbours are listed, so longer bonds may be left out. An element's sites are numbered in the order in which the structure lists them.", "The remaining notes are on the crystal's structure and ground state.", "A real form can lie above another if it is made at high pressure or temperature. DFT can also misrank two forms, as r²SCAN puts rutile above anatase, and hcp Co above bcc.", "The gap in r²SCAN+rVV10 is typically 20 to 30% too narrow, by our tests."], "caution": "The crystal's structure or ground state is in some doubt; see the notes after the results.", "structure": {"cell": {"a": 7.035, "b": 16.937, "c": 11.844, "beta": 90.84}, "sites": [["Ge", "4e", 0.1708, 0.1492, 0.2772], ["Ge", "4e", 0.1592, 0.5005, 0.2994], ["Ge", "4e", 0.342, 0.1537, 0.7216], ["Ge", "4e", 0.326, 0.6903, 0.2269], ["Se", "4e", 0.0824, 0.6605, 0.0948], ["Se", "4e", 0.1585, 0.2449, 0.1334], ["Se", "4e", 0.174, 0.0223, 0.1927], ["Se", "4e", 0.2296, 0.116, 0.9019], ["Se", "4e", 0.2774, 0.0358, 0.6195], ["Se", "4e", 0.326, 0.6775, 0.791], ["Se", "4e", 0.3278, 0.6071, 0.3863], ["Se", "4e", 0.4259, 0.1705, 0.4034]], "relaxed_in": "r²SCAN+rVV10", "starting_structure": "a calculated one from the Materials Project"}, "values": {"host_band_gap_eV": 3.25, "stable_charges": [1, 0, -1], "transition_levels": [{"charges": "+1/0", "above_valence_band_eV": 1.61, "below_conduction_band_eV": 1.64}, {"charges": "0/-1", "above_valence_band_eV": 2.05, "below_conduction_band_eV": 1.2}], "capture_of_a_carrier": {"charge_before": 1, "captures": "electron", "zero_phonon_line_eV": 1.64, "relaxation_energy_eV": 0.69, "mean_phonon_energy_meV": 24, "huang_rhys_factor": 28.3, "classical_barrier_to_nonradiative_capture_eV": 0.33, "emission_peak_if_radiative_eV": 0.95, "emission_width_at_300_K_eV": 0.46}}, "ground_state": {"method": "r²SCAN+rVV10", "program": "our DFT code", "energy_above_hull_meV_per_atom": 9, "magnetic_order": "none"}, "notes_on_the_results": {"notes": ["Charges from +1 to −1 were calculated, in a supercell of 96 atoms whose images lie 13.7 Å apart. There, at one mean-value k-point, away from Γ, VASP relaxed 40 defect structures with PBEsol, and then, with r²SCAN+rVV10, the best at each charge that the defect held. A relaxation stops, often at its first step in the second functional, once it is predicted to gain under 4 meV more in the first or 8 meV in the second, and that gain is counted. One that runs out of steps may have up to 50 meV left. The size correction (after Kumagai and Oba) uses a static permittivity of 5.4 to 9.5 by axis. Each of three sites of Ge had its own search through the charges. The numbers here are for the site Ge2, on which the defect costs least in r²SCAN+rVV10, to within 0.05 eV, at a charge of 0. Of the four sites that Ge has, only three were calculated.", "VASP then relaxed the perfect cell and three of the defect's structures in DD-RSH-CAM, on the same lattice but without dispersion forces. The perfect cell's atoms moved by up to 0.10 Å, which gained 1.07 eV, and the defect's structures were given the same moves beforehand. The valence-band top is the perfect cell's highest level, moved by r²SCAN's step from its k-point to the true top. The gap of 3.25 eV is DD-RSH-CAM's by our DFT code on r²SCAN's structure, plus the 0.24 eV by which relaxing widened it at the cell's k-point. DD-RSH-CAM's share of exact exchange falls from 100% at short range to 17% at long range, which is the inverse of the crystal's electronic permittivity, and is half way between at 0.4 Å.", "With r²SCAN+rVV10, VASP also relaxed the states that are stable or nearly so in a larger supercell, of 192 atoms whose images lie 18.3 Å apart, and corrected them likewise. That changed their energies by −0.01 eV at +1, −0.01 eV at 0 and −0.01 eV at −1. DD-RSH-CAM wasn't run in that cell, and its energies at those charges are given the same changes.", "As the Fermi level rises through the gap, the defect's charge goes from +1 to 0, then −1. (+1/0) lies 1.61 eV above the valence-band top and 1.64 eV below the conduction-band bottom. (0/−1) lies 2.05 eV above the valence-band top and 1.20 eV below the conduction-band bottom.", "Counting from the valence-band top, the study from r²SCAN+rVV10's energies, in HSE06's gap of 2.4 eV, has (+1/0) at 0.96 eV; (0/−1) at 1.45 eV. That puts (+1/0) 1.47 eV and (0/−1) 0.99 eV below HSE06's conduction-band bottom.", "At a charge of +1, it has 4 Se at 2.32 Å, where Ge had 4 Se at 2.34 Å. At a charge of 0, with one unpaired electron and 77% of the atoms' spin on three Se, it has 4 Se at 2.36 to 2.52 Å, where Ge had 4 Se at 2.34 Å, and lies 0.3 Å off the site. At a charge of −1, it has 4 Se at 2.39 to 2.77 Å, where Ge had 4 Se at 2.34 Å, and lies 0.4 Å off the site, and one Se atom has moved 0.8 Å away from the defect's site.", "The defect's own relaxation in DD-RSH-CAM gained 0.03 eV at +1, 0.04 eV at 0 and 0.06 eV at −1.", "At a charge of +1 the defect can capture an electron from the conduction-band bottom, which frees 1.64 eV. The atoms then move, by 7.7 amu^½ Å in mass-weighted distance, and give 0.69 eV to phonons, so the emission peaks at 0.95 eV. Of that relaxation, 0.05 eV is the correction for the cell's size, mostly for the ions' polarisation beyond it. The motion and its forces are only those within the cell. By the forces that set off that motion, the phonons' mean energy is 24 meV, and so the Huang–Rhys factor is 28. That makes the band 0.30 eV wide at half its height in the cold, and 0.46 eV at 300 K. The two states' parabolas cross 0.33 eV up, which is the classical barrier to capture without light. Any error in DD-RSH-CAM's gap passes into these energies. Stiff modes rule the phonons' mean energy, so the Huang–Rhys factor is a lower bound. This hybrid's light wasn't checked against measurement.", "The levels on the other sites are only for information, and are from r²SCAN+rVV10's energies in the first supercell, counted from HSE06's valence-band top. On Ge1 it costs 0.20 eV more in mid-gap, and has (+1/0) at 1.11 eV; (0/−1) at 1.29 eV. On Ge4 it costs 0.14 eV more in mid-gap, and has (+1/0) at 1.01 eV; (0/−1) at 1.24 eV.", "The remaining notes are on the crystal's structure and ground state.", "The crystal lies 9 meV per atom above another structure of this formula, one from the Materials Project in space group I-42d, whose strongest bonds, judged by their lengths, form a three-dimensional network."]}, "run_times": {"this_property": ["Our DFT code, r²SCAN DFPT permittivity and Born charges with their ground state (48 atoms, 12 k-points, 30-point k-mesh for the density and further k-points of its own for the field's response): 14 min on 16 vCPUs (Intel Xeon).", "Our DFT code, RPA@r²SCAN dielectric matrix at one q-point with its ground state (48 atoms, 2 k-points, 5,887 empty bands, 100 eV screening cutoff): 29 min on 16 vCPUs (Intel Xeon).", "Our DFT code, DD-RSH-CAM single point (48 atoms, 4 k-points): 12 min on 32 vCPUs (Intel Xeon).", "Our DFT code, DD-RSH-CAM's screened stand-in single point with band energies (48 atoms, 4 k-points, bands at 2 k-points): 99 min on 32 vCPUs (Intel Xeon).", "Our DFT code, r²SCAN single point (48 atoms, 8 k-points): 43 s on 4 vCPUs (AMD EPYC 9R45).", "Our DFT code, r²SCAN single point (48 atoms, 36 k-points): 36 s on 16 vCPUs (AMD EPYC).", "Our DFT code, r²SCAN single point with band energies, 4 runs (48 atoms): from 37 s (8 k-points, bands at 10 k-points) to 62 s (8 k-points, bands at 27 k-points) on 16 vCPUs (Intel Xeon), summing to 3.1 min.", "Our DFT code, HSE06 single point with band energies (48 atoms, 4 k-points, bands at 2 k-points): 50 min on 32 vCPUs (AMD EPYC).", "Our DFT code, r²SCAN DFPT Γ-point phonons, permittivity and Born charges with their ground state (48 atoms, 12 k-points, 30-point k-mesh for the density and further k-points of its own for the field's response): 30 min on 16 vCPUs (Intel Xeon).", "pydefect, finite-size charge corrections, 50 runs: 2 to 6 s each on 4 vCPUs, summing to 2.2 min.", "Its runs, timed or not, include those on the perfect crystal, and the semilocal search for the defect's structures."]}}